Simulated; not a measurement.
{"formula": "Ba4AlSbO8", "space_group": "Cmmm", "property": "lattice thermal conductivity", "of": {"temperature_K": 600}, "method": {"name": "the phonons' Boltzmann equation with three-phonon, four-phonon and isotope scattering, and wave-like tunnelling between branches, on forces from r²SCAN", "program": "The DFT code, phono3py 4.13 and FourPhonon 1.3, with our own scripts for the force constants", "known_error": "In our test of r²SCAN near 300 K on 7 crystals with such strongly damped phonons, it was typically a factor of 1.4 from the measured value, and mostly too low."}, "notes": ["The crystal is taken as perfectly ordered, and any mixing of its elements on one kind of site, as in a solid solution, would usually lower the conductivity, and greatly if their masses differ widely.", "The conductivity is a mean over directions, for the perfect lattice as it is at 0 K, whether or not that survives to this temperature.", "The force constants were fitted to the forces in 100 randomly displaced supercells, with Born charges found by perturbation theory with r²SCAN.", "The strongest bonds set the cubic forces' share, which says little of a loosely held atom.", "The carriers' medians are weighted by the heat that each mode carries, and that of the free path needn't be the product of the other two. These medians follow whichever modes still carry the heat, so more scattering can raise them.", "Branches are counted from the lowest at each wavevector.", "The phonons' mesh has 486 wavevectors, and a listed mode's share of the heat is that of all its equivalent wavevectors together. The modes nearest Γ also stand for the longer waves that the mesh misses, so their shares, and those of the lowest frequencies, depend on the mesh.", "Tunnelling between branches is in the conductivity, and is left out of the shares of the heat and of the medians.", "An element's sites are numbered in the order in which the structure lists them.", "Wavevectors q are in the reciprocal axes of the conventional cell. After ≡ comes the shortest equivalent one.", "The values leave out spin–orbit coupling.", "The remaining notes are on the crystal's structure and ground state.", "The gap in r²SCAN is typically 20 to 30% too narrow, by our tests."], "caution": "Some of these results are doubtful; see the notes after them.", "structure": {"cell": {"a": 5.702, "b": 13.236, "c": 5.696}, "sites": [["Ba", "4i", 0, 0.3521, 0], ["Ba", "4j", 0, 0.1441, 0.5], ["Al", "2a", 0, 0, 0], ["Sb", "2c", 0.5, 0, 0.5], ["O", "4i", 0, 0.1434, 0], ["O", "4j", 0, 0.3487, 0.5], ["O", "8o", 0.2512, 0, 0.2513]], "relaxed_in": "r²SCAN", "starting_structure": "a calculated one, made by putting other elements into a structure from the Materials Project or the Crystallography Open Database and relaxing it with the learned potential PET-OMat"}, "values": {"conductivity_W_per_m_K": 2.5, "conductivity_by_axis_W_per_m_K": {"a": 2.7, "b": 2.2, "c": 2.7}, "isotopically_pure_conductivity_W_per_m_K": 2.5, "conductivity_in_100_nm_grains_W_per_m_K": 2.0, "conductivity_by_axis_within_one_100_nm_grain_W_per_m_K": {"a": 2.2, "b": 1.6, "c": 2.2}, "frequency_below_which_heat_is_carried_in_100_nm_grains_cm-1": {"50%": 61, "90%": 360}, "percent_of_heat_by_the_lowest_three_branches_in_100_nm_grains": 65, "lattice_thermal_diffusivity_mm2_per_s": 0.99, "isochoric_heat_capacity_MJ_per_m3_K": 2.56, "heat_carriers": {"median_free_path_nm": 21, "median_speed_km_per_s": 2.6, "median_lifetime_ps": 5.6, "percent_of_heat_capacity_that_carries_half_the_heat": 0.59}, "frequency_below_which_heat_is_carried_cm-1": {"50%": 53, "90%": 313}, "percent_of_heat_by_frequency_cm-1": {"0 to 50": 44, "50 to 100": 33, "100 to 150": 7, "150 to 200": 2, "200 to 250": 2, "250 to 300": 2, "300 to 350": 2, "350 to 400": 2, "400 to 450": 2, "over 450": 4}, "percent_of_heat_by_branch": {"1": 25, "2": 26, "3": 23, "4": 1, "5": 1, "6": 1, "7 to 42": 23}, "modes_that_carry_the_most_heat": [{"branch": 2, "at": "q = (0, 1/3, 0)", "equivalent_wavevectors": 2, "frequency_cm-1": 21, "speed_km_per_s": 2.4, "lifetime_ps": 62, "percent_of_heat": 3.1}, {"branch": 1, "at": "q = (0, 1/3, 0)", "equivalent_wavevectors": 2, "frequency_cm-1": 21, "speed_km_per_s": 2.4, "lifetime_ps": 61, "percent_of_heat": 3.0}, {"branch": 2, "at": "q = (1/9, 1/3, 1/9)", "equivalent_wavevectors": 8, "frequency_cm-1": 39, "speed_km_per_s": 3.0, "lifetime_ps": 15, "percent_of_heat": 3.0}, {"branch": 1, "at": "q = (1/9, 0, 1/9)", "equivalent_wavevectors": 4, "frequency_cm-1": 24, "speed_km_per_s": 2.9, "lifetime_ps": 33, "percent_of_heat": 3.0}, {"branch": 3, "at": "q = (1/9, 1/3, 0)", "equivalent_wavevectors": 4, "frequency_cm-1": 53, "speed_km_per_s": 4.6, "lifetime_ps": 10, "percent_of_heat": 3.0}, {"branch": 3, "at": "q = (0, 1/3, 1/9)", "equivalent_wavevectors": 4, "frequency_cm-1": 53, "speed_km_per_s": 4.6, "lifetime_ps": 9.9, "percent_of_heat": 2.8}, {"branch": 1, "at": "q = (1/9, 0, 0)", "equivalent_wavevectors": 2, "frequency_cm-1": 17, "speed_km_per_s": 2.6, "lifetime_ps": 61, "percent_of_heat": 2.7}, {"branch": 3, "at": "q = (1/9, 1/3, 1/9)", "equivalent_wavevectors": 8, "frequency_cm-1": 61, "speed_km_per_s": 4.5, "lifetime_ps": 5.6, "percent_of_heat": 2.6}], "heat_capacity_weighted_anharmonic_linewidth_percent_of_frequency": 5.9, "cubic_forces_at_classical_thermal_displacements_percent_of_harmonic": 22, "four_phonon_percent_of_heat_carrying_phonons_scattering": 13, "tunnelling_percent_of_conductivity": 20}, "ground_state": {"method": "r²SCAN", "program": "dft", "energy_above_hull_meV_per_atom": 0, "magnetic_order": "none"}, "notes_on_the_results": {"notes": ["The conductivity would be 14% higher without four-phonon scattering, and unchanged in the relaxation-time approximation.", "Our own correction for the longest sound waves, which phono3py's mesh samples poorly, gives 13% of the conductivity.", "The grains' walls are taken to scatter every phonon. The conductivity in grains includes 0.50 W/(m K) of tunnelling, which was calculated again with the walls' scattering added to the modes' widths. The values by axis within one grain include tunnelling.", "Tunnelling isn't calculated again for the mean values without four-phonon scattering and with one isotope of each element, but is held at 0.50 W/(m K).", "By the fitted force constants, the lowest optical mode at Γ is 88 cm⁻¹, moving the atoms mostly along a, with 85% of its kinetic energy on Ba (60% on Ba1 and 25% on Ba2); and the lowest mode of the waves that double the cell, at the zone-boundary point q = (1, 0, 0) ≡ (0, 1, 0), is 48 cm⁻¹, moving the atoms mostly along a, with 61% of its kinetic energy on Ba (35% on Ba2 and 25% on Ba1), 19% on Sb and 18% on O. A mode can be low because its atoms are heavy, so these shares needn't show which atom is held most loosely.", "At 600 K its phonons are strongly damped. Heat then also shifts their frequencies, which is left out, and can change the value by a third or more.", "A separate calculation of its harmonic spectrum, by frozen waves, found no imaginary mode at its own wavevectors."]}, "run_times": {"this_property": ["Drawing of randomly displaced supercells: 2 s on 4 vCPUs (Intel Xeon).", "r²SCAN single point, 74 runs: from 8 s (56 atoms, 6 k-points) to 16 s (70 atoms, 6 k-points) on 16 vCPUs (AMD EPYC), summing to 14 min.", "r²SCAN single point, 30 runs: from 11 s (42 atoms, 4 k-points) to 24 s (70 atoms, 3 k-points) on 4 vCPUs (AMD EPYC), summing to 8.4 min.", "r²SCAN DFPT permittivity and Born charges with their ground state (14 atoms, 48 k-points, further k-points of its own for the field's response): 9 s on 16 vCPUs (AMD EPYC).", "phono3py and FourPhonon, phonon Boltzmann transport with three-phonon scattering and randomly sampled four-phonon processes, after a fit of force constants to given forces (14 atoms, 486 three-phonon q-points): 3.4 min on 16 vCPUs (AMD EPYC).", "Together these used 5.2 vCPU-hours."]}}